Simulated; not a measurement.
{"material": "amorphous SiO₂/largely crystalline HfO₂ with an oxide layer of 75% Ge and 25% Pm", "family": "dipole layers between amorphous silica and largely crystalline hafnia", "design": {"dopant": "Ge", "codopant": "Pm", "share": 25}, "added_cations_1e14_per_cm2": {"Ge": 5.44, "Pm": 1.81}, "method": "Learned potentials made this structure. NEP89 quenched the two films, and PET-MAD relaxed them, and then, with every mass set to 25 u, melted the middle of the stack at 5000 K, held it at 3200 K for 4.5 ps, cooled it to 1400 K in 9 ps and then to 100 K, and relaxed it. r²SCAN in our DFT code at 500 eV (PAW, Γ point, dipole correction) then relaxed it for up to 12 steps, towards 0.12 eV/Å. Atoms tagged 0 stayed where the potentials put them, and those tagged 2 moved as one body. The undoped stacks' and crystalline oxides' values were calculated beforehand in our DFT code, with the same PAW files. A threshold shift is the vacuum step of a blank, which is the same stack with a layer of HfO₂, less this stack's. The learned potential is poor for open 4f shells, so it melted La in place of Pm, and only the DFT relaxation tells the two apart. There Pm is trivalent, with its 4f electrons held in the core, so their levels are left out of the gap.", "check_against_measurements": "This method missed its check: for six elements, differences between mean shifts were 0.32 V off, where 0.25 was allowed and predicting no change gives 0.44. That supports a large change's direction, and not its size. The other quantities are unchecked. No measured shift was compared for Ge. No measured shift was compared for Pm.", "limits": "There is no silicon channel, gate metal or fixed charge, and the layer was put at the interface by hand. The potentials have no explicit long-range electrostatics. PET-MAD's energies favour large dipoles more than r²SCAN's do, so it probably exaggerates differences between layers. The slab's free faces can set its gap. The melt's height is fixed by an assumed volume for each oxide, which the added thickness mostly repeats.", "note": "This is one small glass. Its step scatters from glass to glass by 0.6 to 1.2 V, depending on the layer, so only the mean of many is a prediction. A state's shares are as our DFT code divides it among the atoms, and another division would give other shares.", "caution": "Some of these results are doubtful; see the notes after them.", "zero_of_the_shifts": "The blank only adds HfO₂ to HfO₂, which should shift nothing, yet its vacuum step lies 0.26 ± 0.05 V from that of the stack with no layer, for an unknown cause. So the zero of these shifts is unsure by about that much, and those from the blank were mostly more negative than the measured ones. This layer's mean shift is negative from the blank and positive from the stack with no layer, so the calculation doesn't show which way it moves a threshold.", "threshold_shift_of_all_cells_V": {"mean": -0.128, "standard_error": 0.075, "cells": 126, "mean_from_the_stack_with_no_layer": 0.147}, "r2SCAN": {"vacuum_step_hafnia_less_silica_eV": -2.527, "slab_gap_eV": 3.624, "highest_filled_state_shares": {"O": 0.96, "Si": 0.03, "Hf": 0.01, "Ge": 0.0, "Pm": 0.0}, "lowest_empty_state_shares": {"O": 0.39, "Si": 0.0, "Hf": 0.59, "Ge": 0.0, "Pm": 0.01}, "threshold_shift_V": 0.901, "largest_force_left_eV_per_angstrom": 0.092, "dopants": {"Ge": {"effective_coordination_number": 4.1, "oxygen_bond_angstrom": 1.771, "share_of_its_oxygens_on_Si": 0.35, "share_of_its_oxygens_on_Hf": 0.45}, "Pm": {"effective_coordination_number": 6.18, "oxygen_bond_angstrom": 2.401, "share_of_its_oxygens_on_Si": 0.14, "share_of_its_oxygens_on_Hf": 0.86}}, "Si_O_Si_bridges": 42, "oxygens_on_one_Si": 12, "O_O_bonds": 0}, "structure_from_the_learned_potentials": {"cell_angstrom": [10.5, 10.5, 29.0], "elements": "O Si O O O O O O O O O O O Si Si Si O O Si Si O O O O Si Si O Si Si O Si O Si O O O O Si O Si Si O O O Si O O O O O Si O O O O O O O Si O Si O Si O O Si Si Si Si O O O O Hf O O O Hf O O O Hf O O Hf O O Hf Hf O O Hf O O O O Hf O O O O Hf Hf O Hf O Hf Hf O Hf O O O Hf O O Hf O O Hf O O O Hf Hf O Hf O O O O Hf Hf O O Hf O O O O O Hf O O O O O O O O O Ge O O O Pm O O O Ge Ge O Pm O Ge Ge Ge", "tags": "10011000111011110011001000001110011011000111110101101001111000011100110012112122211122112221111112212122222121121222112122112111221221122111222111111111111111111111111", "positions_angstrom": [[4.642, 5.122, 12.996], [8.002, 7.991, 6.005], [7.133, 3.147, 7.376], [7.989, 6.517, 9.417], [9.608, 3.331, 13.198], [8.863, 3.274, 5.468], [6.727, 7.056, 5.618], [1.797, 2.548, 8.455], [1.151, 6.548, 10.38], [2.888, 5.821, 15.25], [1.432, 4.668, 12.316], [3.029, 1.208, 6.541], [8.569, 5.717, 13.648], [5.585, 10.228, 11.864], [8.665, 4.512, 12.519], [2.827, 9.465, 15.258], [7.755, 9.486, 5.343], [6.931, 1.698, 5.119], [4.741, 4.938, 11.371], [2.465, 10.064, 12.345], [6.109, 5.636, 7.751], [7.339, 0.576, 7.48], [0.243, 0.38, 9.473], [2.779, 5.827, 8.357], [5.842, 5.8, 6.164], [6.678, 1.872, 8.246], [9.803, 2.257, 7.924], [6.895, 0.259, 5.921], [4.634, 8.854, 9.337], [0.252, 6.951, 12.814], [0.52, 5.809, 11.669], [10.271, 7.116, 8.136], [10.006, 3.238, 6.605], [9.484, 10.326, 11.881], [4.982, 3.376, 11.021], [5.298, 10.439, 5.923], [5.918, 5.726, 10.576], [6.4, 2.614, 11.202], [10.113, 4.796, 7.051], [2.876, 5.554, 6.757], [8.895, 7.682, 8.795], [7.046, 2.138, 9.792], [7.378, 3.698, 11.948], [5.455, 9.877, 10.291], [9.645, 6.932, 13.986], [2.52, 3.15, 14.08], [8.03, 8.326, 7.59], [3.396, 5.496, 10.768], [1.516, 6.285, 6.172], [4.096, 9.805, 12.352], [10.43, 9.791, 10.642], [4.183, 9.732, 8.089], [6.049, 1.284, 12.053], [0.881, 2.665, 5.956], [4.234, 6.1, 6.033], [9.472, 8.658, 9.958], [2.152, 9.368, 13.801], [3.348, 8.003, 9.868], [2.656, 6.527, 9.798], [3.01, 3.944, 6.564], [10.464, 6.344, 6.712], [6.355, 4.455, 5.349], [4.367, 0.51, 7.127], [0.332, 2.649, 10.637], [1.379, 9.368, 11.313], [6.407, 6.356, 9.169], [2.219, 2.569, 6.875], [7.271, 3.165, 5.763], [0.4, 1.991, 9.173], [5.725, 7.777, 8.923], [9.401, 7.14, 5.706], [5.075, 1.674, 8.029], [7.013, 1.993, 20.166], [8.961, 10.015, 23.453], [3.656, 6.745, 20.028], [1.466, 1.74, 17.91], [5.461, 8.552, 22.059], [9.026, 5.957, 19.666], [1.961, 0.775, 21.873], [1.962, 3.3, 22.061], [7.212, 0.809, 23.829], [7.485, 8.516, 18.372], [2.055, 8.452, 16.27], [10.343, 9.903, 16.266], [7.21, 7.433, 22.349], [3.71, 6.059, 23.82], [6.263, 2.482, 17.174], [1.762, 5.802, 19.787], [1.962, 10.017, 23.454], [3.712, 8.867, 23.88], [8.959, 0.769, 21.87], [5.254, 0.525, 19.796], [8.932, 2.138, 18.502], [7.331, 4.821, 20.104], [3.692, 1.915, 19.999], [7.356, 7.31, 20.192], [7.29, 3.426, 18.642], [3.712, 0.809, 23.824], [1.962, 8.55, 22.062], [2.709, 0.5, 15.778], [5.462, 6.026, 21.868], [0.788, 1.032, 15.97], [3.711, 2.184, 22.354], [8.961, 3.295, 22.064], [5.461, 4.768, 23.45], [7.208, 3.619, 23.879], [3.71, 7.436, 22.351], [0.091, 3.392, 18.185], [7.21, 8.867, 23.876], [1.119, 2.677, 12.542], [3.737, 9.812, 20.043], [0.212, 3.616, 23.879], [1.047, 4.238, 16.59], [5.462, 10.018, 23.453], [8.963, 8.546, 22.061], [0.208, 6.057, 23.829], [8.79, 0.696, 19.795], [6.985, 9.5, 16.699], [8.965, 6.019, 21.868], [1.997, 0.661, 19.723], [1.956, 6.024, 21.87], [3.712, 3.618, 23.879], [0.047, 4.577, 19.874], [0.188, 8.519, 17.587], [0.211, 7.43, 22.354], [1.511, 9.485, 18.759], [5.648, 6.013, 19.736], [5.312, 4.411, 18.63], [0.212, 8.866, 23.881], [7.211, 6.06, 23.821], [0.228, 1.558, 20.249], [1.961, 4.768, 23.452], [7.21, 2.182, 22.355], [9.331, 9.628, 18.753], [8.834, 4.595, 18.031], [0.212, 2.181, 22.353], [5.461, 3.301, 22.059], [7.568, 3.203, 14.699], [5.507, 1.067, 15.013], [6.991, 9.998, 19.669], [5.464, 0.775, 21.872], [8.961, 4.767, 23.453], [0.209, 0.807, 23.825], [2.274, 4.142, 18.905], [8.897, 8.364, 14.054], [9.771, 2.403, 16.155], [6.77, 9.377, 12.597], [9.032, 7.262, 18.005], [4.778, 0.254, 17.781], [8.216, 0.658, 14.229], [1.478, 6.652, 17.818], [3.568, 4.485, 14.24], [0.3, 1.431, 14.055], [5.74, 7.382, 18.24], [4.414, 9.075, 15.587], [3.597, 8.366, 18.106], [9.545, 5.166, 11.33], [10.445, 6.713, 15.451], [0.215, 7.142, 20.216], [6.13, 2.659, 15.434], [1.362, 5.876, 16.143], [2.296, 1.136, 12.144], [3.669, 3.05, 17.576], [4.79, 3.832, 15.431], [8.397, 9.793, 13.156], [5.545, 10.307, 16.213], [9.086, 2.183, 14.518]]}, "structure_after_r2SCAN": {"cell_angstrom": [10.5, 10.5, 29.0], "elements": "O Si O O O O O O O O O O O Si Si Si O O Si Si O O O O Si Si O Si Si O Si O Si O O O O Si O Si Si O O O Si O O O O O Si O O O O O O O Si O Si O Si O O Si Si Si Si O O O O Hf O O O Hf O O O Hf O O Hf O O Hf Hf O O Hf O O O O Hf O O O O Hf Hf O Hf O Hf Hf O Hf O O O Hf O O Hf O O Hf O O O Hf Hf O Hf O O O O Hf Hf O O Hf O O O O O Hf O O O O O O O O O Ge O O O Pm O O O Ge Ge O Pm O Ge Ge Ge", "tags": "10011000111011110011001000001110011011000111110101101001111000011100110012112122211122112221111112212122222121121222112122112111221221122111222111111111111111111111111", "positions_angstrom": [[4.539, 4.93, 12.979], [8.002, 7.991, 6.005], [7.133, 3.147, 7.376], [7.974, 6.525, 9.424], [9.427, 3.331, 13.223], [8.863, 3.274, 5.468], [6.727, 7.056, 5.618], [1.797, 2.548, 8.455], [1.086, 6.482, 10.363], [2.692, 5.703, 15.141], [1.356, 4.607, 12.318], [3.029, 1.208, 6.541], [8.377, 5.721, 13.556], [5.434, 10.241, 11.852], [8.527, 4.499, 12.466], [2.59, 9.216, 15.115], [7.755, 9.486, 5.343], [6.931, 1.698, 5.119], [4.679, 4.898, 11.337], [2.326, 10.008, 12.275], [6.109, 5.636, 7.751], [7.339, 0.576, 7.48], [0.222, 0.388, 9.433], [2.779, 5.827, 8.357], [5.842, 5.8, 6.164], [6.678, 1.872, 8.246], [9.803, 2.257, 7.924], [6.895, 0.259, 5.921], [4.574, 8.841, 9.334], [0.136, 6.872, 12.781], [0.442, 5.738, 11.642], [10.271, 7.116, 8.136], [10.006, 3.238, 6.605], [9.383, 10.382, 11.801], [4.886, 3.355, 10.886], [5.298, 10.439, 5.923], [5.887, 5.686, 10.579], [6.286, 2.59, 11.16], [10.113, 4.796, 7.051], [2.876, 5.554, 6.757], [8.895, 7.682, 8.795], [7.023, 2.101, 9.803], [7.238, 3.669, 11.944], [5.314, 9.914, 10.287], [9.459, 6.928, 13.877], [2.313, 3.012, 14.077], [8.03, 8.326, 7.59], [3.351, 5.554, 10.808], [1.516, 6.285, 6.172], [3.958, 9.802, 12.36], [10.355, 9.816, 10.589], [4.183, 9.732, 8.089], [5.896, 1.297, 12.048], [0.881, 2.665, 5.956], [4.234, 6.1, 6.033], [9.405, 8.669, 9.954], [1.929, 9.222, 13.659], [3.266, 8.013, 9.842], [2.597, 6.527, 9.792], [3.01, 3.944, 6.564], [10.464, 6.344, 6.712], [6.355, 4.455, 5.349], [4.367, 0.51, 7.127], [0.253, 2.656, 10.605], [1.279, 9.318, 11.218], [6.391, 6.346, 9.181], [2.219, 2.569, 6.875], [7.271, 3.165, 5.763], [0.39, 1.994, 9.148], [5.691, 7.767, 8.985], [9.401, 7.14, 5.706], [5.075, 1.674, 8.029], [6.622, 1.758, 19.984], [8.559, 9.754, 23.248], [3.268, 6.587, 19.855], [1.161, 1.614, 17.717], [5.058, 8.29, 21.855], [8.63, 5.73, 19.456], [1.558, 0.513, 21.668], [1.559, 3.039, 21.856], [6.809, 0.547, 23.624], [7.104, 8.298, 18.182], [1.8, 8.187, 16.092], [10.058, 9.707, 16.052], [6.808, 7.172, 22.144], [3.307, 5.798, 23.616], [5.822, 2.138, 17.128], [1.375, 5.609, 19.575], [1.559, 9.756, 23.249], [3.31, 8.606, 23.676], [8.557, 0.508, 21.665], [4.901, 0.298, 19.576], [8.575, 1.988, 18.359], [6.926, 4.602, 19.93], [3.341, 1.717, 19.72], [6.96, 7.077, 19.992], [6.908, 3.218, 18.484], [3.309, 0.548, 23.619], [1.559, 8.288, 21.857], [2.462, 0.233, 15.705], [5.059, 5.764, 21.663], [0.557, 0.802, 15.814], [3.308, 1.923, 22.149], [8.558, 3.034, 21.86], [5.059, 4.507, 23.245], [6.806, 3.358, 23.674], [3.307, 7.174, 22.146], [-0.278, 3.277, 17.826], [6.808, 8.606, 23.671], [0.942, 2.613, 12.52], [3.35, 9.62, 19.858], [-0.19, 3.355, 23.674], [0.576, 4.279, 16.307], [5.06, 9.757, 23.248], [8.56, 8.285, 21.856], [-0.194, 5.796, 23.624], [8.425, 0.49, 19.577], [6.738, 9.267, 16.476], [8.562, 5.757, 21.664], [1.622, 0.465, 19.5], [1.553, 5.762, 21.666], [3.309, 3.357, 23.674], [-0.318, 4.38, 19.6], [-0.193, 8.317, 17.377], [-0.192, 7.168, 22.15], [1.15, 9.318, 18.516], [5.242, 5.82, 19.524], [4.929, 4.218, 18.432], [-0.191, 8.605, 23.676], [6.808, 5.799, 23.616], [-0.157, 1.249, 20.074], [1.558, 4.506, 23.248], [6.807, 1.92, 22.15], [8.951, 9.433, 18.512], [8.395, 4.414, 17.812], [-0.191, 1.92, 22.148], [5.058, 3.04, 21.854], [7.305, 3.062, 14.787], [5.246, 0.832, 14.87], [6.632, 9.775, 19.483], [5.061, 0.514, 21.667], [8.559, 4.505, 23.248], [-0.194, 0.545, 23.62], [1.941, 4.04, 18.584], [8.743, 8.359, 13.871], [9.552, 2.228, 16.08], [6.633, 9.361, 12.509], [8.65, 7.054, 17.824], [4.456, -0.165, 17.605], [8.001, 0.618, 14.122], [1.186, 6.553, 17.698], [3.377, 4.349, 14.166], [0.064, 1.343, 13.963], [5.32, 7.214, 18.061], [4.16, 8.793, 15.391], [3.215, 8.199, 17.992], [9.469, 5.089, 11.297], [10.19, 6.761, 15.38], [-0.195, 6.926, 20.03], [5.835, 2.412, 15.373], [1.146, 5.881, 15.975], [2.116, 1.079, 12.121], [3.364, 2.838, 17.455], [4.518, 3.613, 15.4], [8.257, 9.798, 13.018], [5.263, 10.022, 16.028], [8.848, 2.126, 14.448]]}, "notes_on_the_results": {"known_limit": "Where our DFT code holds a lanthanide's 4f shell in the core, it uses pslibrary's PAW files with an added f projector. That projector was set by agreement with VASP, so a repeat in VASP isn't wholly independent. "}, "run_times": ["melt and quench of 2 cells with the learned potential PET-MAD, 64 runs (167 atoms): 2,065 to 4,726 s each on 4 vCPUs (AMD EPYC, Intel Xeon).", "r²SCAN relaxation in our DFT code, 127 runs (167 atoms): 105 to 1,175 s each on 16 vCPUs (AMD EPYC, Intel Xeon).", "HSE06 single point in our DFT code, 4 runs (167 atoms): 451 to 855 s each on 16 vCPUs (AMD EPYC)."]}